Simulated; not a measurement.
{"material": "I4₁/amd Sn(110) on I4/mmm WSi₂(101)", "family": "joints between two conductors", "design": {"substrate": "WSi2", "film": "Sn", "fit": 1}, "method": "One abrupt interface between two stoichiometric slabs in vacuum, at 0 K, with the film strained to the substrate. Indices are on the axes of each space group's standard setting. Each crystal was relaxed beforehand in r²SCAN+rVV10 in VASP. The learned potential PET-MAD ranked its faces and endings, and with D3 chose the arrangement, and but for magnetic metals and some other magnets set the film's thinning and inner displacements and each slab's far face, which DFT holds as they are. r²SCAN+rVV10 in our DFT code (PAW, 480 eV, dipole correction) relaxed up to 6 Å on each side of the interface, and the same atoms of each slab alone, for up to three pairs of endings. The values are those of the pair with the highest work of separation less the cost of its two cuts, which is the potential's less what the bare slabs gain in DFT.", "check_against_measurements": {"summary": "The works were compared with published values for 30 pairs. The 6 pairs of solid elements, whose values rest on estimated surface energies, were 0.27 J/m² off (root mean square), but the 24 of a metal on a carbide, nitride or boride, mostly measured as liquid drops and then raised by 28% (the median by which the solid metals' calculated surface energies exceed their liquids' measured surface tensions), were 1.3 J/m² too high on average, and their differences hardly beat predicting none (1.15 against 1.26 J/m²). The work functions of 41 faces, nearly all of elements, were 0.31 eV off, and 0.11 eV too low on average. Works between other compounds, and the distance, are unchecked. About a fifth of the library was added after this comparison: most of its magnets, ordered alloys and semimetals, every crystal of over 24 atoms, and those with Pr, Nd or a noble gas.", "properties": {"work of separation": {"bar": "missed, with an error in a change of 1.18 J/m², against a bar of 0.45 and 1.44 for predicting no change", "least_change_taken_as_resolved": "1.45 J/m²"}, "contact potential": {"bar": "missed, with an error in a change of 0.41 eV, against a bar of 0.30 and 0.82 for predicting no change", "least_change_taken_as_resolved": "0.45 eV"}}}, "warnings": ["Nothing tests how far the two crystals would react in time, or whether this interface could be grown. Other faces, endings or oxygen contents can give very different values."], "substrate": {"formula": "WSi2", "space_group": "I4/mmm", "lattice_lengths_A": [3.204, 3.204, 7.795], "face": "(101)", "cells_in_the_ending": 1, "outer_planes_before_relaxing": "Si, W at 1.0 Å, Si at 2.0 Å, Si at 3.0 Å", "on_the_relaxed_bare_face": "each element's outermost atom lies at a depth of 0.0 Å for Si and 1.0 Å for W", "bare_work_function_eV": 5.18}, "film": {"formula": "Sn", "space_group": "I4_1/amd", "lattice_lengths_A": [5.836, 5.836, 3.185], "face": "(110)", "cells_in_the_ending": 1, "outer_planes_before_relaxing": "Sn, Sn at 2.1 Å", "note": "The lattice lengths are the unstrained crystal's, and the bare levels the strained film's.", "bare_work_function_eV": 4.53}, "fit": "1 cell of Sn(110) on 1 of WSi₂(101), with [001] along [010], in 13.5 Å² and 18 atoms; the film is strained by +2.1% and +0.6% in the plane and −0.9% along its normal", "values": {"work_of_separation_J_per_m2": 1.99, "shortest_distance_across_A": 2.75, "contact_potential_eV": -0.64}, "standard_errors": {}, "definitions": {"work_of_separation_J_per_m2": "The energy to part the interface into two relaxed slabs, with the film still strained.", "shortest_distance_across_A": "The shortest distance between an atom of the substrate and one of the film.", "contact_potential_eV": "The film's work function less the substrate's, on the bare faces that join."}, "search": ["the learned potential PET-MAD, with D3's dispersion, relaxed 32 placings, and has a work of separation of 2.18 J/m² for this one", "WSi₂ ends, before relaxing and in one cell of its face, in Si, W at 1.0 Å, Si at 2.0 Å, Si at 3.0 Å", "Sn ends, before relaxing and in one cell of its face, in Sn, Sn at 2.1 Å"], "other_endings": [], "bonding": "shortest distance across 2.75 Å (Sn–Si, the film's atom first); contacts within 1.17 times their covalent radii and 0.7 Å of both atoms' shortest: Sn–Si 7.4 per nm² at 2.75 Å, Sn–W 7.4 per nm² at 2.95 Å", "structure": {"cell_A": [[3.204, 0.0, 0.0], [1.602, 4.214, 0.0], [0.0, 0.0, 35.84]], "symbols": "Si W Si Si W Si Si W Si Si W Si Sn Sn Sn Sn Sn Sn", "substrate_atoms": 12, "positions_from_the_learned_potential_A": [[1.61, 3.05, 6.62], [1.6, 0.61, 7.57], [3.21, 2.4, 8.46], [1.6, 4.21, 9.45], [1.6, 1.79, 10.49], [3.2, 3.59, 11.45], [3.2, 1.2, 12.43], [1.6, 2.99, 13.41], [1.6, 0.58, 14.41], [3.2, 2.39, 15.4], [1.6, 4.19, 16.32], [1.6, 1.69, 17.23], [2.94, 1.9, 29.22], [2.15, 4.01, 27.27], [1.34, 1.9, 25.16], [3.27, 3.87, 23.16], [3.11, 1.68, 21.1], [1.58, 3.61, 19.14]], "relaxed_positions_A": [[1.61, 3.05, 6.62], [1.6, 0.61, 7.57], [3.21, 2.4, 8.46], [1.6, 4.21, 9.45], [1.6, 1.79, 10.49], [3.2, 3.59, 11.45], [3.21, 1.2, 12.44], [1.6, 2.99, 13.41], [1.61, 0.58, 14.42], [3.21, 2.38, 15.42], [1.61, 4.17, 16.32], [1.61, 1.67, 17.25], [2.64, 1.82, 29.27], [1.86, 3.93, 27.32], [1.05, 1.83, 25.21], [3.35, 3.91, 23.15], [3.03, 1.66, 21.19], [1.66, 3.6, 19.22]], "largest_force_eV_per_A": 0.043}, "run_times": ["structure search with the learned potential PET-MAD and D3 (18 atoms): 78 s on 16 vCPUs (AMD EPYC).", "r²SCAN+rVV10 relaxation of a slab in our DFT code, 3 runs (6 to 18 atoms): 25 to 68 s each on 16 vCPUs (AMD EPYC).", "r²SCAN+rVV10 single point of a slab in our DFT code, 3 runs (6 to 18 atoms): 11 to 31 s each on 16 vCPUs (AMD EPYC)."]}